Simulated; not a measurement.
{"formula": "MnPd4Al", "space_group": "Cmmm", "property": "relaxed structure and formation energy", "method": {"name": "r²SCAN", "program": "dft", "known_error": "On magnetic metals in our tests, it missed measured formation enthalpies by 0.08 eV per atom and volumes by 2% on average. Its competing phases and elements may have used any of our builds. Put on one zero, their energies agreed within 0.13 meV per atom in nine of ten, but about one magnetic run in fifty ended in another state."}, "notes": ["A learned potential took the relaxation's first steps, and DFT finished it. No distortion of lower symmetry was looked for, except any that an order of spins or orbitals brings, so the crystal may be unstable against one.", "The hull is built from a list of measured and predicted phases of these elements, in the same method. Most of those were relaxed by a learned potential and then loosely by DFT, which in a few left the potential's cell as it was.", "In our tests the cohesive energies of 22 transition metals missed by 0.4 eV per atom on average, and a compound carries its elements' errors in proportion.", "The states at the Fermi level are averaged over about 0.1 eV.", "A label such as Pd1 counts that element's sites, in the structure's order.", "The formation energy is relative to antiferromagnetic δ-Mn (lower in r²SCAN than its usual form), fcc Pd (ferromagnetic in r²SCAN, unlike the real metal; the moments lower that metal by about 10 meV per Pd atom) and fcc Al.", "Our list of phases has no other structure of this formula, so none was compared.", "r²SCAN can give a metal moments that are too large, or that the real one lacks, and can choose the wrong order."], "structure": {"cell": {"a": 4.131, "b": 10.285, "c": 4.125}, "sites": [["Mn", "2a", 0, 0, 0], ["Pd", "4i", 0, 0.346, 0], ["Pd", "4j", 0, 0.1548, 0.5], ["Al", "2c", 0.5, 0, 0.5]], "relaxed_in": "r²SCAN", "before_relaxation": {"source": "a calculated one from the Alexandria database", "space_group": "Cmmm", "cell": {"a": 4.159, "b": 10.335, "c": 4.16}, "sites": [["Mn", "2a", 0, 0, 0], ["Pd", "4i", 0, 0.3462, 0], ["Pd", "4j", 0, 0.154, 0.5], ["Al", "2c", 0.5, 0, 0.5]]}}, "values": {"formation_energy_eV_per_atom": -0.61, "energy_above_hull_meV_per_atom": 32, "cohesive_energy_eV_per_atom": 4.48, "band_gap_eV": 0.0, "states_at_fermi_level_per_eV_per_atom": 0.28, "unenhanced_sommerfeld_coefficient_mJ_per_K2_per_mol_of_atoms": 0.67, "density_g_per_cm3": 9.62, "volume_Å3_per_atom": 14.6, "magnetic_order": "antiferromagnetic", "kind_of_order_is_decided_in_this_method": true, "net_moment_μB_per_formula_unit": 0.0, "dimensions_of_bonding": 3, "is_polar": false, "nearest_neighbours_Å": {"Mn–Pd": 2.6, "Pd–Al": 2.6}, "neighbours": {"Mn": "8 Pd (4 at 2.60 and 4 at 2.61 Å) and 4 Al at 2.92 Å [distorted cuboctahedron]", "Pd1": "2 Al at 2.60 Å, 2 Mn at 2.60 Å and 8 Pd (2 at 2.85, 2 at 2.86 and 4 at 2.92 Å)", "Pd2": "2 Mn at 2.61 Å, 2 Al at 2.61 Å and 8 Pd (4 at 2.85 and 4 at 2.92 Å)", "Al": "8 Pd (4 at 2.60 and 4 at 2.61 Å) and 4 Mn at 2.92 Å [distorted cuboctahedron]"}, "lowest_mixture_of_other_formulas": [{"formula": "Mn2Pd5Al", "space_group": "Pbam", "share_of_atoms": 0.444, "formation_energy_eV_per_atom": -0.635, "structure_is_from": "Alexandria"}, {"formula": "Pd5Al2", "space_group": "Pnma", "share_of_atoms": 0.389, "formation_energy_eV_per_atom": -0.731, "structure_is_by_analogy": true}, {"formula": "MnPd2", "space_group": "Pnma", "share_of_atoms": 0.167, "formation_energy_eV_per_atom": -0.454, "structure_is_from": "the Materials Project"}], "energy_above_that_mixture_meV_per_atom": 32}, "notes_on_the_results": {"notes": ["Its electrons could fill whole bands, but these overlap the next by at least 1.43 eV."]}, "run_times": {"relaxation_and_ground_state": ["The learned potential PET-OMat, first guess at the structure, which DFT may not use (6 atoms): 18 s on 4 vCPUs (AMD EPYC).", "r²SCAN single point, 9 runs (spin-polarised): from 9 s (6 atoms, 120 k-points) to 33 s (6 atoms, 972 k-points) on 4 vCPUs (AMD EPYC), summing to 3.0 min.", "r²SCAN single point, 9 runs (spin-polarised): from 11 s (12 atoms, 320 k-points, light settings) to 57 s (24 atoms, 192 k-points, light settings) on 16 vCPUs (AMD EPYC), summing to 3.7 min.", "r²SCAN relaxation, 5 runs (spin-polarised): from 11 s (6 atoms, 480 k-points, 6 steps) to 95 s (24 atoms, 320 k-points, 4 steps) on 16 vCPUs (AMD EPYC), summing to 2.8 min.", "r²SCAN single point with band energies (24 atoms, 320 k-points, bands at 130 k-points, spin-polarised): 2.0 min on 16 vCPUs (AMD EPYC).", "Together these used 2.5 vCPU-hours."]}}